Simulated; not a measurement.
{"formula": "TaRu", "space_group": "Cmmm", "property": "electric field gradients and quadrupole couplings", "method": {"name": "r²SCAN", "program": "dft", "known_error": "In our tests on 74 crystals, 83 quadrupole couplings of various elements lay typically 10% from the measured ones, and within 25% four times in five, though small ones can be far off."}, "notes": ["The gradients are for atoms at rest. Vzz is the tensor's principal value of largest size. A coupling is the size of eQVzz/h, for the isotope's tabulated quadrupole moment Q (Stone, IAEA, INDC(NDS)-0833, 2021).", "Spin–orbit coupling is left out, which can move the gradients at and beside Ta. In our tests it moved some heavy elements' by next to nothing, and Bi's in Bi₂Se₃ by over half.", "The remaining notes are on the crystal's structure and ground state.", "A real form can lie above another if it is made at high pressure or temperature. DFT can also misrank two forms, as r²SCAN puts rutile above anatase, and hcp Co above bcc."], "caution": "Some of these results are doubtful; see the notes after them.", "values": {"sites": {"Ta": {"Vzz_1e21_V_per_m2": 1.09, "asymmetry": 0.95, "isotope": "181Ta", "quadrupole_coupling_size_MHz": 83.8, "highest_NQR_line_MHz": 16.2}, "Ru": {"Vzz_1e21_V_per_m2": -1.76, "asymmetry": 0.26, "Vzz_axis": "along b", "isotope": "101Ru", "quadrupole_coupling_size_MHz": 19.5, "highest_NQR_line_MHz": 5.79}}}, "structure": {"cell": {"a": 6.122, "b": 6.783, "c": 3.03}, "sites": [["Ta", "4g", 0.2362, 0, 0], ["Ru", "4j", 0, 0.2715, 0.5]], "relaxed_in": "r²SCAN", "starting_structure": "a calculated one from the Alexandria database"}, "ground_state": {"method": "r²SCAN", "program": "dft", "energy_above_hull_meV_per_atom": 52, "magnetic_order": "none"}, "notes_on_the_results": {"notes": ["By Löwdin's projections, Ru's d orbitals hold 7.33 electrons, and dxy + dx²−y² − (dxz + dyz)/2 − dz² is −0.06, with z along the axis of Vzz. These counts move charge from anions to cations, so they compare only between sites with like neighbours, and to about 0.03 electron. A positive imbalance makes Vzz more positive, but uneven p orbitals, which aren't counted, often outweigh it.", "At Ta, a coarser mesh of k-points may change the gradient by up to a quarter, or by 0.04 × 10²¹ V/m² where it is small.", "Where the asymmetry is near 1, Vzz's sign and axis say little.", "The remaining notes are on the crystal's structure and ground state.", "The crystal lies 52 meV per atom above another structure of this formula, one from our own calculations in space group P2/m."]}, "run_times": {"this_property": ["r²SCAN single point with electric field gradients, 2 runs (4 atoms): 12 s (16,200 k-points) and 15 s (6,300 k-points) on 16 vCPUs.", "r²SCAN single point (4 atoms, 3,388 k-points): 32 s on 4 vCPUs (Intel Xeon).", "Together these used 9.3 vCPU-minutes."]}}